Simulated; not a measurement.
{"formula": "CsAg2IBr2", "space_group": "P2_1/m", "property": "refractive index and optical absorption", "method": {"name": "r²SCAN+rVV10 by independent particles, moved to HSE06's gap, without excitons, local fields, phonons or spin–orbit coupling", "program": "dft", "known_error": "In our tests on 54 crystals with direct gaps over 1.2 eV, it missed the refractive index measured below the gap by 3% on average, while Abbe numbers were about a quarter too high, and absorption near the edge was often only half the measured."}, "notes": ["If p, d or f levels of I form a band edge, spin–orbit coupling mixes them, which can brighten a weak or forbidden transition, though not one that parity forbids, and can shrink the spread between polarisations.", "The onsets share the error of HSE06's gap. In our tests on 80 compounds of Cu or Ag, HSE06 missed the measured gap by 0.35 eV on average, and was usually too narrow.", "The remaining notes are on the crystal's structure and ground state.", "r²SCAN+rVV10 puts Cu's and Ag's filled d levels too high, so such a compound's gap is typically 1 to 2 eV too narrow, and can close.", "With spin–orbit coupling a gap in r²SCAN+rVV10 is usually too narrow, so it needn't be nearer the real one than the gap without."], "caution": "Some of these results are doubtful; see the notes after them.", "structure": {"cell": {"a": 8.17, "b": 5.982, "c": 8.655, "beta": 108.31}, "sites": [["Cs", "2e", 0.1594, 0.25, 0.3352], ["Ag", "4f", 0.3934, 0.0005, 0.8315], ["I", "2e", 0.7108, 0.25, 0.9206], ["Br", "2e", 0.1002, 0.25, 0.7325], ["Br", "2e", 0.6228, 0.25, 0.43]], "relaxed_in": "r²SCAN+rVV10", "starting_structure": "a calculated one, made by putting other elements into a structure from the Materials Project or the Crystallography Open Database and relaxing it with the learned potential PET-OMat"}, "values": {"refractive_index_at_long_wavelengths": 1.97, "electronic_permittivity": 3.9, "refractive_index_at_589_nm": 2.04, "refractive_index_at_589_nm_by_polarisation": {"along b": 2.01, "at 38° from c": 2.02, "at 20° from a": 2.09}, "birefringence_at_long_wavelengths": 0.058, "birefringence_at_589_nm": 0.08, "abbe_number": 18, "onset_of_direct_absorption_at_1_per_μm_eV": 3.26, "onset_above_band_gap_eV": 0.14, "onset_of_direct_absorption_at_10_per_μm_eV": 4.06, "direct_absorption_at_589_nm_per_μm": 0, "efficiency_of_an_ideal_solar_cell_0.5_μm_thick_by_direct_absorption_percent": 2.5}, "ground_state": {"method": "r²SCAN+rVV10", "program": "dft", "energy_above_hull_meV_per_atom": 0, "magnetic_order": "none"}, "notes_on_the_results": {"notes": ["Every transition is moved up by 0.71 eV, which makes the least direct gap 3.13 eV, as in HSE06. That is also its band gap.", "The transition across r²SCAN+rVV10's least direct gap, at Γ, is weak: its Kane energy 2|p|²/m is 0.98 eV, as a mean over polarisations. The first transition at that point whose mean Kane energy is 1 eV or more lies 0.35 eV higher.", "Some polarisation reaches 1 per μm at 3.15 eV, and at 3.47 eV all of them do, a spread of 0.32 eV. The first polarisation lies nearly perpendicular to the ab plane and the last at 3° from a, 82° apart.", "Up to 10 eV, the mean ε₂, smoothed by 0.1 eV, has peaks of 3.1 at 5.5 eV and 5.9 at 7.8 eV.", "Sunlight (AM1.5G) offers 1.3 mA/cm² above the band gap of 3.13 eV, of which a film 500 nm thick on a mirror, with no reflection at its front, absorbs 1.0. With only the radiative loss of a perfect absorber with that gap, a film's efficiency would be 2.5%.", "Spin–orbit coupling, which is left out, narrows the least direct gap by 0.15 eV, and may move the onsets by as much."]}, "run_times": {"this_property": ["HSE06 single point with band energies (12 atoms, 24 k-points, bands at 4 k-points): 39 s on 16 vCPUs (Intel Xeon).", "r²SCAN+rVV10 single point with independent-particle optics (12 atoms, 48 k-points, 148 bands, k·p interpolation between the k-points): 3.3 min on 4 vCPUs (Intel Xeon).", "r²SCAN+rVV10 single point with independent-particle optics (12 atoms, 48 k-points, 1 k-point for the optics, 25 empty bands): 94 s on 4 vCPUs (Intel Xeon).", "Together these used 30 vCPU-minutes."]}}